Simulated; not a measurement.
{"series": "Ag through monolayer h-BN with no defect, under biaxial tension", "what_changes": "the strain", "about": "These values are gathered from the members' own records, and the series may have further members that aren't given here. A pair of members is compared in the methods that have both. The methods disagree on it if two put it in opposite orders, each by more than any stated margin, and it's otherwise too close to tell if one is within that margin. Signs are counted likewise. A percentage is null where the mean size is within the margin. Agreement between methods doesn't show that they're right.", "quantities": [{"quantity": "the barrier for one neutral atom to pass through, from where it lands on the upper face (0 where it falls into the opening; a low one can hide a deep trap, as it leaves out the energy to get away), in eV", "methods_and_checks": ["Plane-wave PAW DFT in our DFT code, on a neutral, free-standing sheet. r²SCAN+rVV10 (in TaS₂ and NbS₂, rev-vdW-DF2) relaxed the minima and paths, which the learned potential PET-MAD-S 1.6 proposed, and the other functionals are single points at its structures. The barriers are unchecked, as we found no measured one for a metal's passage through a known opening. Against related measurements, mostly on supported sheets or bulk crystals, r²SCAN+rVV10 missed two of our marks. Taking a top under the free atom's energy plus 0.3 eV as passable, it gave 4 of 5 reported outcomes (3 of them inferred with DFT's help), but not the only one that was blocked, Au at bilayer silica. For K on graphene it gave a binding 46% (0.46 eV) stronger, and a height just over 7% lower, than those on graphite, against marks of 25% and 7%. It met our marks on 6 bond lengths in graphene's holes (1.2% off on average; 4 are EXAFS fits of N-doped carbon powders) and on adatoms' sites and magnetism (5 of 6 right, but not Co's site). The search can miss a lower path or minimum. A second one, with other random starts and twice the effort, moved 5 of 58 random cases' barriers by over 0.1 eV: one down by 0.4 eV (53%), and four up by 8 to 14%. Another learned potential led DFT to a barrier over 0.1 eV lower in 2 of 27 (by 4 to 5%), and to such a deeper minimum in 1 of 28 (by 7% of its binding). Cells about twice as large moved 10 barriers by 0.05 eV on average (1.5% of their mean, but 45% of the smallest), and their binding energies by up to 7%, though the cases that depend most on the k-mesh weren't among them. In 4 cases VASP, on the same structures, differed by up to 0.02 eV in the barrier (at most 8%) and up to 0.13 eV in the binding energy (29% of that one)."], "members": [{"member": "0%", "r²SCAN+rVV10": 8.79, "HSE06+rVV10": 9.32, "rev-vdW-DF2": 8.56, "RPBE": 8.45}, {"member": "2%", "r²SCAN+rVV10": 8.57, "HSE06+rVV10": 8.95, "rev-vdW-DF2": 8.57, "RPBE": 8.77}, {"member": "4%", "r²SCAN+rVV10": 7.53, "HSE06+rVV10": 7.81, "rev-vdW-DF2": 7.69, "RPBE": 8.05}, {"member": "6%", "r²SCAN+rVV10": 6.03, "HSE06+rVV10": 6.21, "rev-vdW-DF2": 6.32, "RPBE": 6.78}], "agreement": {"margin": 0.1, "all methods": {"on_each_member's_sign": {"agree": 4, "disagree": 0}, "on_each_pair's_order": {"agree": 5, "disagree": 1}}, "HSE06+rVV10 against r²SCAN+rVV10": {"on_each_member's_sign": {"agree": 4, "disagree": 0}, "on_each_pair's_order": {"agree": 6, "disagree": 0}, "mean_difference": 0.342, "mean_absolute_difference_as_percent_of_the_mean_size": 4.4, "mean_absolute_difference_in_changes_between_members_as_percent_of_their_mean_size": 12.3}, "rev-vdW-DF2 against r²SCAN+rVV10": {"on_each_member's_sign": {"agree": 4, "disagree": 0}, "on_each_pair's_order": {"agree": 5, "disagree": 0, "too_close_to_tell": 1}, "mean_difference": 0.055, "mean_absolute_difference_as_percent_of_the_mean_size": 2.2, "mean_absolute_difference_in_changes_between_members_as_percent_of_their_mean_size": 18.5}, "RPBE against r²SCAN+rVV10": {"on_each_member's_sign": {"agree": 4, "disagree": 0}, "on_each_pair's_order": {"agree": 5, "disagree": 1}, "mean_difference": 0.282, "mean_absolute_difference_as_percent_of_the_mean_size": 5.9, "mean_absolute_difference_in_changes_between_members_as_percent_of_their_mean_size": 38.5}}}, {"quantity": "the atom's binding energy in the deepest minimum that was found at the opening with the sheet's atoms in their places, from the free atom (positive where it binds), in eV", "methods_and_checks": ["Plane-wave PAW DFT in our DFT code, on a neutral, free-standing sheet. r²SCAN+rVV10 (in TaS₂ and NbS₂, rev-vdW-DF2) relaxed the minima and paths, which the learned potential PET-MAD-S 1.6 proposed, and the other functionals are single points at its structures. The barriers are unchecked, as we found no measured one for a metal's passage through a known opening. Against related measurements, mostly on supported sheets or bulk crystals, r²SCAN+rVV10 missed two of our marks. Taking a top under the free atom's energy plus 0.3 eV as passable, it gave 4 of 5 reported outcomes (3 of them inferred with DFT's help), but not the only one that was blocked, Au at bilayer silica. For K on graphene it gave a binding 46% (0.46 eV) stronger, and a height just over 7% lower, than those on graphite, against marks of 25% and 7%. It met our marks on 6 bond lengths in graphene's holes (1.2% off on average; 4 are EXAFS fits of N-doped carbon powders) and on adatoms' sites and magnetism (5 of 6 right, but not Co's site). The search can miss a lower path or minimum. A second one, with other random starts and twice the effort, moved 5 of 58 random cases' barriers by over 0.1 eV: one down by 0.4 eV (53%), and four up by 8 to 14%. Another learned potential led DFT to a barrier over 0.1 eV lower in 2 of 27 (by 4 to 5%), and to such a deeper minimum in 1 of 28 (by 7% of its binding). Cells about twice as large moved 10 barriers by 0.05 eV on average (1.5% of their mean, but 45% of the smallest), and their binding energies by up to 7%, though the cases that depend most on the k-mesh weren't among them. In 4 cases VASP, on the same structures, differed by up to 0.02 eV in the barrier (at most 8%) and up to 0.13 eV in the binding energy (29% of that one)."], "members": [{"member": "0%", "r²SCAN+rVV10": 0.29, "HSE06+rVV10": 0.18, "rev-vdW-DF2": 0.18, "RPBE": -0.22}, {"member": "2%", "r²SCAN+rVV10": 0.3, "HSE06+rVV10": 0.19, "rev-vdW-DF2": 0.19, "RPBE": -0.21}, {"member": "4%", "r²SCAN+rVV10": 0.32, "HSE06+rVV10": 0.19, "rev-vdW-DF2": 0.2, "RPBE": -0.2}, {"member": "6%", "r²SCAN+rVV10": 0.34, "HSE06+rVV10": 0.2, "rev-vdW-DF2": 0.22, "RPBE": -0.19}], "agreement": {"margin": 0.1, "all methods": {"on_each_member's_sign": {"agree": 0, "disagree": 4}, "on_each_pair's_order": {"agree": 0, "disagree": 0, "too_close_to_tell": 6}}, "HSE06+rVV10 against r²SCAN+rVV10": {"on_each_member's_sign": {"agree": 4, "disagree": 0}, "on_each_pair's_order": {"agree": 0, "disagree": 0, "too_close_to_tell": 6}, "mean_difference": -0.122, "mean_absolute_difference_as_percent_of_the_mean_size": 39.2, "mean_absolute_difference_in_changes_between_members_as_percent_of_their_mean_size": null}, "rev-vdW-DF2 against r²SCAN+rVV10": {"on_each_member's_sign": {"agree": 4, "disagree": 0}, "on_each_pair's_order": {"agree": 0, "disagree": 0, "too_close_to_tell": 6}, "mean_difference": -0.115, "mean_absolute_difference_as_percent_of_the_mean_size": 36.8, "mean_absolute_difference_in_changes_between_members_as_percent_of_their_mean_size": null}, "RPBE against r²SCAN+rVV10": {"on_each_member's_sign": {"agree": 0, "disagree": 4}, "on_each_pair's_order": {"agree": 0, "disagree": 0, "too_close_to_tell": 6}, "mean_difference": -0.518, "mean_absolute_difference_as_percent_of_the_mean_size": 165.6, "mean_absolute_difference_in_changes_between_members_as_percent_of_their_mean_size": null}}}]}